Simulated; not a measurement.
{"material": "amorphous SiO₂/largely crystalline HfO₂ with an oxide layer of 75% Pa and 25% V", "family": "dipole layers between amorphous silica and largely crystalline hafnia", "design": {"dopant": "V", "codopant": "Pa", "share": 75}, "added_cations_1e14_per_cm2": {"Pa": 5.44, "V": 1.81}, "method": "Learned potentials made this structure. NEP89 quenched the two films, and PET-MAD relaxed them, and then, with every mass set to 25 u, melted the middle of the stack at 5000 K, held it at 3200 K for 4.5 ps, cooled it to 1400 K in 9 ps and then to 100 K, and relaxed it. r²SCAN at 500 eV (PAW, Γ point, dipole correction) then relaxed it for up to 12 steps, towards 0.12 eV/Å. Atoms tagged 0 stayed where the potentials put them, and those tagged 2 moved as one body. The undoped stacks' and crystalline oxides' values were calculated beforehand in the DFT code, with the same PAW files. A threshold shift is the vacuum step of a blank, which is the same stack with a layer of HfO₂, less this stack's.", "check_against_measurements": "This method missed its check: for six elements, differences between mean shifts were 0.32 V off, where 0.25 was allowed and predicting no change gives 0.44. That supports a large change's direction, and not its size. The other quantities are unchecked. No measured shift was compared for Pa. No measured shift was compared for V.", "limits": "There is no silicon channel, gate metal or fixed charge, and the layer was put at the interface by hand. The potentials have no explicit long-range electrostatics. PET-MAD's energies favour large dipoles more than r²SCAN's do, so it probably exaggerates differences between layers. The slab's free faces can set its gap. The melt's height is fixed by an assumed volume for each oxide, which the added thickness mostly repeats.", "note": "This is one small glass. Its step scatters from glass to glass by 0.6 to 1.2 V, depending on the layer, so only the mean of many is a prediction. A state's shares are as the DFT code divides it among the atoms, and another division would give other shares.", "zero_of_the_shifts": "The blank only adds HfO₂ to HfO₂, which should shift nothing, yet its vacuum step lies 0.26 ± 0.05 V from that of the stack with no layer, for an unknown cause. So the zero of these shifts is unsure by about that much, and those from the blank were mostly more negative than the measured ones.", "threshold_shift_of_all_cells_V": {"mean": -0.267, "standard_error": 0.06, "cells": 127, "mean_from_the_stack_with_no_layer": -0.001}, "r2SCAN": {"vacuum_step_hafnia_less_silica_eV": -0.897, "slab_gap_eV": 2.503, "highest_filled_state_shares": {"O": 0.95, "Si": 0.0, "Hf": 0.04, "V": 0.0, "Pa": 0.0}, "lowest_empty_state_shares": {"O": 0.2, "Si": 0.0, "Hf": 0.01, "V": 0.42, "Pa": 0.37}, "threshold_shift_V": -0.748, "largest_force_left_eV_per_angstrom": 0.105, "dopants": {"Pa": {"effective_coordination_number": 4.87, "oxygen_bond_angstrom": 2.144, "share_of_its_oxygens_on_Si": 0.27, "share_of_its_oxygens_on_Hf": 0.62}, "V": {"effective_coordination_number": 3.89, "oxygen_bond_angstrom": 1.718, "share_of_its_oxygens_on_Si": 0.12, "share_of_its_oxygens_on_Hf": 0.75}}, "Si_O_Si_bridges": 43, "oxygens_on_one_Si": 10, "O_O_bonds": 0}, "structure_from_the_learned_potentials": {"cell_angstrom": [10.5, 10.5, 30.0], "elements": "O Si Si O O Si Si O O Si O O Si O O O O O Si O O O O O O O O O Si O O Si O O O Si Si O O O Si O O O Si O O Si O O Si Si Si O Si O O O O Si O O Si Si Si O Si Si O O O O O O Hf O Hf Hf O O O O Hf Hf O Hf O O O O O O Hf Hf O O Hf Hf O O Hf O O Hf Hf O O O O Hf Hf O O Hf O O Hf O O O O O Hf O O Hf O Hf O Hf O O O O Hf O O O Hf O O O O Hf O V O Pa O O Pa O O Pa O O O O O Pa O O O O O Pa O O Pa V O O", "tags": "0111010000010110100011110101010100000000111101111010001110010101110110011122112221212211122212112211221222211112112111221212121112222212112211211111111111111111111111111111", "positions_angstrom": [[0.079, 10.281, 7.782], [7.24, 2.979, 13.681], [7.152, 5.176, 11.309], [0.822, 3.549, 9.917], [1.404, 2.57, 7.578], [7.155, 3.164, 9.213], [5.028, 10.358, 7.146], [2.867, 2.865, 5.468], [10.083, 4.404, 7.801], [9.795, 4.608, 6.19], [2.537, 8.238, 8.55], [7.193, 4.132, 12.557], [1.362, 2.436, 5.956], [9.823, 10.481, 12.202], [3.306, 10.296, 10.634], [9.0, 10.304, 5.623], [8.658, 5.745, 11.09], [5.268, 10.115, 8.725], [1.043, 3.939, 8.378], [8.203, 4.44, 5.839], [8.772, 9.451, 9.861], [9.617, 7.96, 11.954], [7.956, 9.207, 16.61], [0.73, 9.092, 10.219], [4.459, 1.349, 6.842], [1.717, 1.496, 12.032], [0.972, 0.906, 5.566], [4.594, 8.019, 10.383], [0.024, 10.211, 6.144], [0.25, 5.907, 12.81], [4.045, 9.175, 6.613], [5.842, 1.381, 11.463], [6.815, 3.069, 7.622], [0.403, 8.743, 5.623], [2.076, 5.134, 7.983], [9.358, 0.05, 8.834], [3.682, 5.298, 8.205], [0.218, 3.483, 5.429], [10.279, 6.094, 5.74], [7.656, 1.917, 5.503], [4.456, 6.495, 10.959], [3.303, 6.145, 12.038], [8.656, 2.358, 14.133], [4.329, 1.94, 11.675], [0.621, 7.326, 6.363], [5.966, 6.262, 11.572], [6.654, 4.541, 9.9], [4.723, 9.614, 10.197], [5.799, 10.268, 11.249], [2.228, 7.192, 6.152], [3.14, 9.178, 14.06], [4.264, 2.882, 6.314], [7.805, 0.562, 6.368], [8.265, 0.832, 7.913], [10.0, 2.648, 10.296], [6.487, 1.997, 10.122], [8.716, 3.18, 9.495], [6.435, 10.212, 6.364], [4.238, 3.925, 7.571], [10.066, 6.453, 11.457], [4.31, 6.599, 7.451], [0.678, 6.576, 10.259], [3.308, 7.849, 7.161], [3.147, 0.826, 11.901], [1.081, 7.838, 9.247], [10.105, 1.121, 9.804], [7.058, 3.302, 6.051], [9.871, 9.337, 11.11], [4.067, 5.48, 9.747], [5.545, 3.432, 5.434], [0.199, 7.421, 7.948], [9.796, 2.839, 11.853], [9.826, 7.247, 20.918], [1.696, 0.205, 20.483], [4.365, 3.771, 23.045], [0.484, 3.774, 24.519], [6.052, 5.687, 20.518], [3.759, 3.923, 19.046], [5.781, 5.526, 22.562], [3.251, 5.521, 22.757], [2.925, 0.27, 24.567], [4.964, 1.976, 18.938], [7.029, 2.02, 24.145], [0.282, 5.53, 20.29], [8.502, 5.522, 22.757], [7.03, 9.02, 24.145], [10.194, 5.977, 18.372], [7.086, 10.184, 20.169], [7.258, 7.446, 20.191], [8.174, 7.27, 24.569], [5.734, 3.774, 24.517], [5.778, 2.024, 22.56], [1.466, 5.93, 17.402], [1.78, 9.019, 24.146], [5.799, 8.297, 15.58], [10.119, 3.723, 20.786], [1.78, 5.52, 24.147], [4.367, 7.272, 23.046], [4.257, 8.117, 13.453], [1.118, 3.409, 14.051], [1.78, 2.02, 24.145], [0.484, 0.274, 24.518], [6.609, 1.63, 12.896], [9.617, 3.771, 23.045], [9.616, 7.273, 23.045], [0.483, 7.276, 24.521], [0.529, 2.025, 22.561], [3.875, 6.258, 16.365], [2.718, 1.121, 17.444], [5.219, 4.969, 15.747], [3.293, 0.669, 19.49], [3.252, 9.02, 22.757], [5.894, 8.036, 18.159], [0.496, 1.748, 20.408], [8.175, 0.27, 24.568], [5.022, 5.442, 18.919], [4.001, 8.153, 17.136], [7.216, 3.982, 20.666], [2.925, 7.268, 24.57], [3.251, 2.023, 22.756], [6.912, 5.59, 16.918], [8.502, 9.022, 22.757], [9.683, 10.413, 16.955], [2.926, 3.77, 24.571], [8.878, 6.923, 15.513], [9.616, 0.272, 23.044], [4.635, 0.231, 20.943], [5.502, 8.874, 20.127], [9.499, 0.393, 20.932], [4.365, 0.272, 23.044], [5.733, 0.275, 24.518], [0.531, 5.526, 22.562], [8.502, 2.022, 22.755], [5.733, 7.274, 24.52], [8.794, 8.995, 20.398], [0.53, 9.024, 22.561], [2.257, 2.544, 19.623], [4.679, 7.239, 20.961], [7.03, 5.52, 24.146], [5.78, 9.024, 22.562], [4.736, 3.565, 17.104], [9.376, 9.135, 18.582], [8.176, 3.77, 24.569], [6.208, 2.158, 17.076], [0.067, 1.422, 18.329], [1.37, 2.062, 17.22], [1.209, 6.201, 15.358], [0.067, 1.641, 13.431], [1.652, 8.669, 13.632], [3.279, 9.233, 15.644], [6.689, 2.012, 20.45], [4.027, 9.455, 18.781], [2.285, 7.57, 17.916], [2.192, 5.094, 13.576], [1.778, 3.752, 17.124], [7.107, 8.714, 13.418], [6.46, 3.241, 15.094], [9.328, 10.123, 14.709], [8.07, 1.185, 16.433], [7.214, 10.419, 14.906], [2.059, 5.229, 19.384], [5.596, 0.616, 15.999], [3.883, 4.346, 14.305], [4.579, 3.835, 20.895], [0.593, 1.335, 15.861], [7.808, 7.272, 17.432], [7.497, 2.248, 18.624], [3.457, 0.088, 13.327], [10.399, 7.89, 14.583], [5.872, 7.683, 14.008], [6.187, 6.057, 14.237], [0.331, 8.888, 16.326]]}, "structure_after_r2SCAN": {"cell_angstrom": [10.5, 10.5, 30.0], "elements": "O Si Si O O Si Si O O Si O O Si O O O O O Si O O O O O O O O O Si O O Si O O O Si Si O O O Si O O O Si O O Si O O Si Si Si O Si O O O O Si O O Si Si Si O Si Si O O O O O O Hf O Hf Hf O O O O Hf Hf O Hf O O O O O O Hf Hf O O Hf Hf O O Hf O O Hf Hf O O O O Hf Hf O O Hf O O Hf O O O O O Hf O O Hf O Hf O Hf O O O O Hf O O O Hf O O O O Hf O V O Pa O O Pa O O Pa O O O O O Pa O O O O O Pa O O Pa V O O", "tags": "0111010000010110100011110101010100000000111101111010001110010101110110011122112221212211122212112211221222211112112111221212121112222212112211211111111111111111111111111111", "positions_angstrom": [[0.079, 10.281, 7.782], [7.321, 2.946, 13.625], [7.241, 5.178, 11.286], [0.847, 3.542, 9.917], [1.404, 2.57, 7.578], [7.202, 3.171, 9.204], [5.028, 10.358, 7.146], [2.867, 2.865, 5.468], [10.083, 4.404, 7.801], [9.795, 4.608, 6.19], [2.537, 8.238, 8.55], [7.287, 4.1, 12.507], [1.362, 2.436, 5.956], [9.9, 10.499, 12.193], [3.361, 10.204, 10.672], [9.0, 10.304, 5.623], [8.753, 5.752, 11.132], [5.268, 10.115, 8.725], [1.043, 3.939, 8.378], [8.203, 4.44, 5.839], [8.795, 9.448, 9.877], [9.72, 7.972, 11.975], [8.336, 9.191, 16.502], [0.755, 9.098, 10.203], [4.459, 1.349, 6.842], [1.765, 1.407, 11.995], [0.972, 0.906, 5.566], [4.698, 7.987, 10.32], [0.024, 10.211, 6.144], [0.392, 5.94, 12.832], [4.045, 9.175, 6.613], [5.882, 1.369, 11.439], [6.815, 3.069, 7.622], [0.403, 8.743, 5.623], [2.076, 5.134, 7.983], [9.358, 0.05, 8.834], [3.682, 5.298, 8.205], [0.218, 3.483, 5.429], [10.279, 6.094, 5.74], [7.656, 1.917, 5.503], [4.548, 6.488, 10.931], [3.408, 6.18, 12.036], [8.69, 2.194, 14.058], [4.358, 1.925, 11.589], [0.621, 7.326, 6.363], [6.052, 6.252, 11.56], [6.738, 4.572, 9.866], [4.786, 9.584, 10.193], [5.867, 10.257, 11.228], [2.228, 7.192, 6.152], [3.372, 9.196, 14.039], [4.264, 2.882, 6.314], [7.805, 0.562, 6.368], [8.265, 0.832, 7.913], [10.039, 2.63, 10.316], [6.545, 2.009, 10.125], [8.761, 3.178, 9.52], [6.435, 10.212, 6.364], [4.238, 3.925, 7.571], [10.159, 6.465, 11.487], [4.31, 6.599, 7.451], [0.734, 6.577, 10.261], [3.308, 7.849, 7.161], [3.218, 0.787, 11.883], [1.093, 7.839, 9.24], [10.12, 1.111, 9.802], [7.058, 3.302, 6.051], [9.913, 9.348, 11.108], [4.11, 5.461, 9.744], [5.545, 3.432, 5.434], [0.199, 7.421, 7.948], [9.89, 2.796, 11.886], [10.398, 7.268, 20.923], [2.297, 0.308, 20.582], [4.974, 3.774, 23.059], [1.092, 3.776, 24.534], [6.719, 5.684, 20.558], [4.295, 4.002, 19.087], [6.39, 5.528, 22.576], [3.86, 5.523, 22.771], [3.534, 0.272, 24.582], [5.436, 2.0, 18.902], [7.638, 2.023, 24.16], [0.876, 5.576, 20.283], [9.112, 5.524, 22.772], [7.639, 9.022, 24.16], [10.744, 5.964, 18.407], [7.645, 10.151, 20.193], [7.845, 7.406, 20.044], [8.784, 7.272, 24.583], [6.343, 3.776, 24.532], [6.387, 2.026, 22.574], [1.996, 6.022, 17.367], [2.389, 9.021, 24.161], [6.03, 8.426, 15.525], [10.745, 3.763, 20.798], [2.389, 5.522, 24.162], [4.976, 7.274, 23.061], [4.514, 8.2, 13.381], [1.308, 3.356, 13.963], [2.389, 2.023, 24.16], [1.093, 0.276, 24.533], [6.595, 1.631, 12.896], [10.226, 3.774, 23.06], [10.225, 7.275, 23.06], [1.092, 7.278, 24.536], [1.138, 2.027, 22.576], [4.178, 6.267, 16.641], [3.127, 1.112, 17.428], [5.521, 5.067, 15.778], [3.809, 0.723, 19.476], [3.861, 9.022, 22.772], [6.323, 8.096, 18.126], [1.041, 1.796, 20.417], [8.784, 0.272, 24.582], [5.698, 5.396, 18.981], [4.336, 8.27, 17.165], [7.822, 3.957, 20.712], [3.534, 7.27, 24.584], [3.86, 2.025, 22.77], [7.212, 5.745, 16.822], [9.111, 9.024, 22.772], [10.056, 10.461, 16.942], [3.535, 3.773, 24.585], [9.316, 6.872, 15.635], [10.224, 0.274, 23.058], [5.223, 0.292, 20.911], [6.034, 8.894, 20.111], [10.108, 0.372, 20.933], [4.974, 0.274, 23.059], [6.342, 0.278, 24.532], [1.14, 5.528, 22.577], [9.111, 2.025, 22.77], [6.342, 7.277, 24.535], [9.373, 9.036, 20.414], [1.139, 9.027, 22.576], [2.742, 2.6, 19.531], [5.31, 7.24, 20.968], [7.639, 5.522, 24.161], [6.389, 9.027, 22.577], [5.096, 3.644, 17.128], [9.753, 9.124, 18.53], [8.785, 3.772, 24.584], [6.576, 2.218, 17.084], [0.5, 1.398, 18.364], [1.772, 2.068, 17.222], [1.599, 6.286, 15.305], [0.205, 1.606, 13.449], [1.888, 8.661, 13.605], [3.544, 9.224, 15.618], [7.122, 2.042, 20.448], [4.469, 9.459, 18.839], [2.58, 7.765, 17.897], [2.34, 5.104, 13.571], [2.083, 3.741, 17.051], [7.398, 8.791, 13.415], [6.659, 3.318, 15.07], [9.691, 10.224, 14.691], [8.399, 1.212, 16.445], [7.543, 10.462, 14.929], [2.668, 5.319, 19.318], [5.943, 0.664, 16.059], [4.066, 4.569, 14.396], [5.177, 3.753, 20.907], [0.904, 1.356, 15.873], [8.225, 7.309, 17.514], [7.898, 2.316, 18.626], [3.585, 0.143, 13.34], [10.64, 7.945, 14.579], [6.127, 7.781, 13.976], [6.435, 6.152, 14.219], [0.664, 8.923, 16.266]]}, "run_times": ["melt and quench of 2 cells with the learned potential PET-MAD, 64 runs (172 atoms): 1,989 to 6,439 s each on 4 vCPUs (AMD EPYC, Intel Xeon).", "r²SCAN relaxation, 128 runs (172 atoms): 423 to 2,079 s each on 16 vCPUs (AMD EPYC, Intel Xeon).", "HSE06 single point, 4 runs (172 atoms): 623 to 1,666 s each on 16 vCPUs (AMD EPYC, Intel Xeon)."]}